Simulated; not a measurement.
{"formula": "UHBrCl", "space_group": "R3m", "property": "refractive index and optical absorption", "method": {"name": "r²SCAN+rVV10 by independent particles, moved to HSE06's gap, without excitons, local fields, phonons or spin–orbit coupling", "program": "dft", "known_error": "We have no test on magnets, and in our tests on 54 other crystals with direct gaps over 1.2 eV, it missed the refractive index measured below the gap by 3% on average."}, "notes": ["Spin–orbit coupling, which is left out, splits a partly filled f shell, and may change the gap and this spectrum markedly.", "The onsets share the error of HSE06's gap. We have no test on such magnets, and in our tests on four magnetic dioxides of actinides HSE06 missed the measured gap by 0.3 eV on average.", "The remaining notes are on the crystal's structure and ground state.", "A partly filled 5f shell has several states in r²SCAN, and a calculation can end in one that is up to 0.1 eV per atom above the lowest, with another gap and another ranking of the magnetic orders.", "The ground state's moments on uranium are the spins alone, without the orbital moments that spin–orbit coupling brings. The real moments on uranium, and their order, may be quite different, or they may vanish.", "r²SCAN puts the filled 5f levels of uranium too high and the empty ones too low, so the real gap may be much wider than r²SCAN's, as it was by 1.5 to 2 eV in our tests of three dioxides.", "With spin–orbit coupling a gap in r²SCAN+rVV10 is usually too narrow, so it needn't be nearer the real one than the gap without.", "r²SCAN+rVV10 can choose the wrong magnetic order, or give one to a crystal that really has none."], "caution": "Some of these results are doubtful; see the notes after them.", "structure": {"cell": {"a": 3.943, "c": 20.228}, "sites": [["U", "3a", 0, 0, 0], ["H", "3a", 0, 0, 0.3347], ["Br", "3a", 0, 0, 0.7644], ["Cl", "3a", 0, 0, 0.5792]], "relaxed_in": "r²SCAN+rVV10", "starting_structure": "a calculated one from the Alexandria database"}, "values": {"refractive_index_at_long_wavelengths": 2.13, "electronic_permittivity": 4.55, "refractive_index_at_589_nm": 2.31, "refractive_index_at_589_nm_by_polarisation": {"across c": 2.42, "along c": 2.08}, "birefringence_at_long_wavelengths": 0.213, "birefringence_at_589_nm": 0.389, "abbe_number": null, "onset_of_direct_absorption_at_1_per_μm_eV": 2.34, "onset_above_band_gap_eV": 0.01, "onset_of_direct_absorption_at_10_per_μm_eV": 2.44, "direct_absorption_at_589_nm_per_μm": 0, "efficiency_of_an_ideal_solar_cell_0.5_μm_thick_by_direct_absorption_percent": 15.4}, "ground_state": {"method": "r²SCAN+rVV10", "program": "dft", "energy_above_hull_meV_per_atom": 10, "magnetic_order": "antiferromagnetic"}, "notes_on_the_results": {"notes": ["Every transition is moved up by 1.18 eV, which makes the least direct gap 2.33 eV, as in HSE06. That is also its band gap.", "The transition across r²SCAN+rVV10's least direct gap is weak: its Kane energy 2|p|²/m is 0.10 eV, as a mean over polarisations (0.15 across c and 0.00 along c). That is summed over the 2 transitions within about 0.03 eV of the lowest. No transition at that point up to 3.0 eV higher has a mean Kane energy of 1 eV.", "The polarisations' onsets lie close together: their spread, from where one reaches 1 per μm to where all do, is 0.06 eV.", "Up to 9 eV, the mean ε₂, smoothed by 0.1 eV, has 5 peaks, of which the lowest in energy and the most prominent are 1.5 at 2.5 eV, 3.2 at 3.5 eV, 0.97 at 4.2 eV and 4.9 at 7.2 eV.", "The mean index rises by 0.1476 from 656 to 486 nm, for an Abbe number of 8.9, which doesn't count, since the crystal absorbs at or near those wavelengths.", "Sunlight (AM1.5G) offers 8.5 mA/cm² above the band gap of 2.33 eV, of which a film 500 nm thick on a mirror, with no reflection at its front, absorbs 8.2. With only the radiative loss of a perfect absorber with that gap, a film's efficiency would be 15.4%. That is as uncertain as the absorption near the edge.", "The shift exceeds the gap that it corrects, so the strength of the absorption near the edge is uncertain. Where that absorption is strong, the index is uncertain too, even at long wavelengths. In a magnet one shift for all transitions is crude, and those within an ion's own shell, which colour many such crystals, are missing. Its magnetic order, with its orbitals, has less symmetry than the given structure, and so adds to any difference between polarisations. Domains, or warmth, would average that part out. Local fields would lower the index and the absorption most for light polarised perpendicular to its layers. In our tests on four layered semiconductors, that index less the one within the layers was 0.2 to 0.6 too high, so a large birefringence may be half the real one, and a small one many times too small or of the wrong sign. With uranium, spin–orbit coupling could lower the edge by anything from almost nothing to about 1.2 eV, and no value from this spectrum is corrected for that. If p, d or f levels of uranium form a band edge, spin–orbit coupling mixes them, which can brighten a weak or forbidden transition, though not one that parity forbids. r²SCAN+rVV10 misplaces the f levels of uranium, so the transitions from or to them are unreliable.", "The order of its spins splits polarisations that the given structure makes alike, so the spread of the onsets is unsure, and the birefringence may owe something to that order."]}, "run_times": {"this_property": ["HSE06 single point with band energies, 2 runs (16 atoms, 3×3×3 k-mesh, bands at 7 k-points, spin-polarised): 33 to 36 min each on 16 vCPUs.", "PBEsol+U single point, 2 runs (16 atoms, 8 k-points, spin-polarised): 28 s to 3.3 min each on 4 vCPUs (Intel Xeon).", "PBEsol+U search for the lowest filling of the orbitals (16 atoms, 8 k-points, spin-polarised, light settings): 4.8 min on 4 vCPUs (Intel Xeon).", "r²SCAN+rVV10 single point with independent-particle optics, 2 runs (16 atoms, 128 k-points, spin-polarised): 9.2 min (1 k-point for the optics, 72 empty bands) and 27 min (116 empty bands, k·p interpolation between the k-points) on 16 vCPUs (AMD EPYC).", "Together these used 28 vCPU-hours."]}}